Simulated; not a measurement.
{"formula": "Ti2CS", "space_group": "P6_3/mmc", "property": "relaxed structure and ground state", "method": {"name": "PBEsol", "program": "dft", "in_general": "The crystal is relaxed with density functional theory in a plane-wave PAW code, using PBEsol, a GGA functional, with spin. DFT starts from a learned potential's guess (PET-MAD or PET-OMat) where that lies near the starting structure, and from the starting structure too where the guess goes far. A few collinear magnetic orders are tried wherever a moment survives, and the relaxation keeps the starting symmetry unless such an order lowers it. All this is at 0 K, for perfectly ordered crystals, without zero-point energy, spin–orbit coupling, a Hubbard U or long-range dispersion forces."}, "values": {"volume_Å3_per_atom": 12.09, "density_g_per_cm3": 4.8, "formation_energy_eV_per_atom": -1.384, "band_gap_eV": 0.0, "magnetic_order": "none"}, "structure": {"cell": {"a": 3.166, "c": 11.143}, "sites": [["Ti", "4f", "1/3", "2/3", 0.5997], ["C", "2a", 0, 0, 0], ["S", "2c", "1/3", "2/3", 0.25]], "relaxed_in": "PBEsol", "starting_structure": "a measured one from the Crystallography Open Database", "before_relaxation": {"space_group": "P6_3/mmc", "cell": {"a": 3.21, "c": 11.2}, "sites": [["Ti", "4f", "1/3", "2/3", 0.599], ["C", "2a", 0, 0, 0], ["S", "2c", "1/3", "2/3", 0.25]]}}, "measured": ["Measured at an unlisted temperature: a = 3.210 Å and c = 11.200 Å (Wyckoff, Crystal Structures, volume 1, 1963; COD 9008971). The relaxed volume is 3.2% smaller. In the measured cell, the relaxed fractional coordinates put every atom within 0.01 Å of its measured place."], "notes_on_the_results": {"notes": ["Relaxed Ti₂CS: space group P6_3/mmc, 8 atoms in the primitive cell, 12.09 Å³ per atom, 4.80 g/cm³", "Neighbours: Ti has 3 C at 2.14 Å, 3 S at 2.48 Å and 10 Ti (3 at 2.88, 6 at 3.17 and 1 at 3.35 Å) [TiC₃S₃ octahedron, angles 79 to 95°]. C has 6 Ti at 2.14 Å. S has 6 Ti at 2.48 Å.", "Formation energy: −1.384 eV per atom, from ω-Ti (space group P6/mmm; PBEsol puts this form 14 meV per atom lower than hcp Ti), graphite (space group P6_3/mmc) and orthorhombic S₈ (space group Fddd).", "Magnetism: no moments. No lower state came from starting with parallel spins.", "Band gap (PBEsol): none, so it is a metal. Its electrons could fill whole bands, but these overlap the next by at least 0.98 eV. The density of states at the Fermi level, averaged over about 0.1 eV, is 0.22 per eV per atom."]}, "run_times": {"this_calculation": ["PBEsol single point, 5 runs (8 atoms): from 4 s (484 k-points, light settings) to 14 s (484 k-points, spin-polarised, light settings) on 4 vCPUs (Intel Xeon), summing to 36 s.", "PBEsol relaxation (8 atoms, 576 k-points, 5 steps): 24 s on 4 vCPUs (Intel Xeon).", "PBEsol single point with band energies (8 atoms, 588 k-points, bands at 204 k-points): 6 s on 4 vCPUs (AMD EPYC).", "Together these used 4.4 vCPU-minutes."]}}